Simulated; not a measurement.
{"formula": "Mg6IrIn2", "space_group": "P-62m", "property": "optical response and colour of a metal", "method": {"name": "r²SCAN", "program": "dft", "known_error": "In our tests on 21 metals, its reflectance near 633 nm missed the measured one by 4 percentage points in the median, but by 19 to 28 in copper, TiN and AuAl₂, and in an earlier test by 38 in VN."}, "notes": ["The spectrum is that of independent particles, without local fields or spin–orbit coupling. The free electrons' damping isn't calculated, but taken as 0.1 eV. The transitions between bands are smeared by 0.1 eV, and their lifetimes, which would smooth peaks and dips, are left out.", "A reflectance is a flat surface's at normal incidence, and the colour is that of its mirror reflection in daylight. They and ε are means over polarisations. The film is free-standing and has that mean ε, and the sunlight is AM1.5G. The sphere is far smaller than the wavelength, and a value for a range is a mean over photon energy. The dip is the lowest clear local minimum from 390 to 750 nm, and its place is only rough.", "The lowest plasmon is taken as the first energy at which ε₁ rises through zero with an ε₂ under 2, or under 5 if that zero is sharp. The strongest peak of energy loss can lie far higher. Over 8 eV ε₁ often grazes zero, so the plasmon can be many eV wide, and another zero could have counted. Its energy hasn't been tested against measurement."], "structure": {"cell": {"a": 8.126, "c": 3.249}, "sites": [["Mg", "3f", 0.3536, 0, 0], ["Mg", "3g", 0.741, 0, 0.5], ["Ir", "1a", 0, 0, 0], ["In", "2d", "1/3", "2/3", 0.5]], "relaxed_in": "r²SCAN", "starting_structure": "a guess, made by putting other elements into another crystal's structure, and relaxing or resizing it with learned potentials"}, "values": {"unscreened_plasma_energy_of_free_electrons_eV": 5.07, "least_unscreened_plasma_energy_over_polarisations_eV": 4.89, "polarisation_of_plasmon_and_onset": "none, as they are those of the mean ε", "lowest_plasmon_eV": 11.74, "interband_onset_eV": null, "reflectance_percent": {"450 nm": 65, "550 nm": 67, "633 nm": 71, "650 nm": 71}, "permittivity_at_633_nm": {"ε1": -15, "ε2": 24}, "dip_in_reflectance": {"wavelength_nm": 510, "reflectance_percent": 64}, "interband_ε2": {"0.5 eV": 85, "0.75 eV": 63, "1 eV": 50, "1.25 eV": 29, "1.5 eV": 28, "2 eV": 23, "3 eV": 14, "5 eV": 2.7}, "plasmonic_quality_−ε1/ε2_at_633_nm": 0.61, "colour_CIELAB": {"L*": 86, "a*": 2, "b*": 2, "C*": 3}, "sunlight_absorbed_by_an_opaque_piece_percent": 29, "daylight_through_a_10_nm_film_percent": 20, "width_of_hyperbolic_range_eV": 0.0, "absorption_of_a_small_sphere_in_water_um2_per_um3": {"400 to 700 nm": 13, "700 to 1350 nm": 3.5}, "mean_interband_ε2_from_800_to_2500_nm": 48}, "ground_state": {"method": "r²SCAN", "program": "dft", "energy_above_hull_meV_per_atom": 0, "magnetic_order": "none"}, "notes_on_the_results": {"notes": ["The free electrons' plasma energy is 5.07 eV (4.9 across c and 5.4 along c). With the transitions between bands, the lowest plasmon lies at 11.74 eV, where the mean ε₁ rises through zero and ε₂, with the free electrons' part, is 0.48.", "The mean ε₂ of the transitions between bands is already over 1 at 0.3 eV, the lowest energy that is looked at, so no onset is given. A clear window, in which it stays under 1 just above the plasmon, is looked for only where the plasmon lies under 5 eV.", "The absorption of a small sphere of it in water has no strong, clear peak between 0.5 and 5 eV, but rises to 148 μm² per μm³ by 5 eV. The sphere's plasmon needs ε₁ near −3.5 and a small ε₂.", "From 1.36 eV to 1.56 eV, ε₁ is negative for one polarisation and positive for another. But to count as hyperbolic it has to be larger in size than ε₂ in both, and no such range is 0.05 eV wide. Within that stretch it comes nearest at 1.44 eV, where ε is 2.2 + 33i across c and −38 + 20i along c."]}, "run_times": {"this_property": ["r²SCAN single point with independent-particle optics (9 atoms, 351 k-points, 59 empty bands): 42 min on 4 vCPUs (AMD EPYC)."]}}